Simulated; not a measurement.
{"formula": "LaPd4In2", "space_group": "I4/mmm", "property": "relaxed structure and formation energy", "method": {"name": "r²SCAN", "program": "dft", "known_error": "On alloys and other crystals with few anions or none in our tests, it missed measured formation enthalpies by 0.05 eV per atom and volumes by 1.5% on average. Its competing phases and elements may have used any of our builds. Put on one zero, their energies agreed within 0.13 meV per atom in nine of ten, but about one magnetic run in fifty ended in another state."}, "notes": ["A learned potential took the relaxation's first steps, and DFT finished it. No distortion of lower symmetry was looked for, except any that an order of spins or orbitals brings, so the crystal may be unstable against one.", "The hull is built from a list of measured and predicted phases of these elements, in the same method. Most of those were relaxed by a learned potential and then loosely by DFT, which in a few left the potential's cell as it was.", "In our tests the cohesive energies of 22 transition metals missed by 0.4 eV per atom on average, and a compound carries its elements' errors in proportion.", "The states at the Fermi level are averaged over about 0.1 eV.", "The formation energy is relative to double hcp La, fcc Pd (ferromagnetic in r²SCAN, unlike the real metal; the moments lower that metal by about 10 meV per Pd atom) and tetragonal In.", "Our list of phases has no other structure of this formula, so none was compared."], "values": {"formation_energy_eV_per_atom": -0.755, "energy_above_hull_meV_per_atom": 0, "cohesive_energy_eV_per_atom": 4.34, "band_gap_eV": 0.0, "states_at_fermi_level_per_eV_per_atom": 0.44, "unenhanced_sommerfeld_coefficient_mJ_per_K2_per_mol_of_atoms": 1.03, "density_g_per_cm3": 9.78, "volume_Å3_per_atom": 19.27, "magnetic_order": "none", "dimensions_of_bonding": 3, "is_polar": false, "nearest_neighbours_Å": {"Pd–Pd": 2.76, "Pd–In": 2.86, "La–Pd": 2.89}, "neighbours": {"La": "12 Pd (4 at 2.89 and 8 at 3.47 Å)", "Pd": "4 Pd (2 at 2.76 and 2 at 3.03 Å), 4 In at 2.86 Å and 3 La (1 at 2.89 and 2 at 3.47 Å)", "In": "8 Pd at 2.86 Å and 2 In at 2.87 Å"}, "shortest_distances_of_other_pairs_Å": {"La–In": 3.71}, "lowest_mixture_of_other_formulas": [{"formula": "LaPd3In2", "space_group": "Pnma", "share_of_atoms": 0.518, "formation_energy_eV_per_atom": -0.795, "structure_is_by_analogy": true}, {"formula": "Pd13In9", "space_group": "P-3m1", "share_of_atoms": 0.242, "formation_energy_eV_per_atom": -0.588, "structure_is_by_analogy": true}, {"formula": "La4Pd12In", "space_group": "Im-3m", "share_of_atoms": 0.24, "formation_energy_eV_per_atom": -0.834, "structure_is_from": "Alexandria"}], "energy_above_that_mixture_meV_per_atom": 0}, "structure": {"cell": {"a": 6.85, "c": 5.748}, "sites": [["La", "2a", 0, 0, 0], ["Pd", "8h", 0.2987, 0.2987, 0], ["In", "4d", 0, 0.5, 0.25]], "relaxed_in": "r²SCAN", "before_relaxation": {"source": "a calculated one from the Alexandria database", "space_group": "I4/mmm", "cell": {"a": 6.92, "c": 5.764}, "sites": [["La", "2a", 0, 0, 0], ["Pd", "8h", 0.2988, 0.2988, 0], ["In", "4d", 0, 0.5, 0.25]]}}, "notes_on_the_results": {"notes": ["The relaxed crystal is itself among the listed phases, one from Alexandria.", "No lower state came from starting with parallel spins."]}, "run_times": {"relaxation_and_ground_state": ["The learned potential PET-MAD, first guess at the structure, which DFT may not use (7 atoms): 14 s on 4 vCPUs (AMD EPYC).", "r²SCAN single point, 5 runs (7 atoms): from 3 s (256 k-points, light settings) to 39 s (256 k-points, spin-polarised, light settings) on 4 vCPUs, summing to 75 s.", "r²SCAN relaxation, 2 runs (7 atoms): 13 s (9×9×9 k-mesh, 4 steps) and 21 s (7×7×7 k-mesh, 5 steps) on 4 vCPUs.", "r²SCAN single point with band energies (7 atoms, 7×7×7 k-mesh, bands at 150 k-points): 13 s on 4 vCPUs (Intel Xeon 6975P-C).", "Together these used 9.1 vCPU-minutes."]}}